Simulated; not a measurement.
{"formula": "Cs3Bi2I6Cl3", "space_group": "P-3m1", "property": "relaxed structure and ground state", "method": {"name": "B3LYP", "program": "dft", "in_general": "The crystal is relaxed with density functional theory in a plane-wave PAW code, using B3LYP, a hybrid functional that was fitted to molecules, with a fifth of exact exchange, with spin. DFT starts from a learned potential's guess (PET-MAD or PET-OMat) where that lies near the starting structure, and from the starting structure too where the guess goes far. A few collinear magnetic orders are tried wherever a moment survives, and the relaxation keeps the starting symmetry unless such an order lowers it. All this is at 0 K, for perfectly ordered crystals, without zero-point energy, spin–orbit coupling, a Hubbard U or long-range dispersion forces. Here r²SCAN relaxes each crystal first and searches its magnetic orders. B3LYP then relaxes it again on a coarser k-mesh, and its energy is corrected to the usual mesh by the change that r²SCAN shows between the two. In HSE06, where we tested it, that leaves an error of about 2 meV per atom in an insulator, and up to 20 in a metal. Where both functionals give a crystal no moments and a gap of over 0.15 eV, and r²SCAN shows that the coarser mesh displaces its structure, that is corrected in the same way.", "caveats": ["Spin–orbit coupling, which is left out, may narrow this gap. In our tests on 266 insulators with bismuth, pooled over methods from PBE and r²SCAN to hybrids and G₀W₀, it took 0.45 eV off the gap in the median, and up to 1.7."]}, "structure": {"cell": {"a": 8.565, "c": 10.973}, "sites": [["Cs", "1a", 0, 0, 0], ["Cs", "2d", "1/3", "2/3", 0.2627], ["Bi", "2d", "1/3", "2/3", 0.839], ["I", "6i", 0.1665, 0.8335, 0.692], ["Cl", "3e", 0.5, 0, 0]], "relaxed_in": "B3LYP", "starting_structure": "a calculated one, made by putting other elements into a structure from the Materials Project or the Crystallography Open Database and relaxing it with the learned potential PET-OMat", "before_relaxation": {"space_group": "P-3m1", "cell": {"a": 8.418, "c": 10.367}, "sites": [["Cs", "1a", 0, 0, 0], ["Cs", "2d", "1/3", "2/3", 0.3162], ["Bi", "2d", "1/3", "2/3", 0.8423], ["I", "6i", 0.1659, 0.8341, 0.679], ["Cl", "3e", 0.5, 0, 0]]}}, "values": {"volume_Å3_per_atom": 49.79, "density_g_per_cm3": 4.01, "formation_energy_eV_per_atom": -1.249, "band_gap_eV": 3.42, "least_direct_gap_eV": 3.47, "magnetic_order": "none"}, "notes_on_the_results": {"notes": ["Relaxed Cs₃Bi₂I₆Cl₃: space group P-3m1, 14 atoms in the primitive cell, 49.79 Å³ per atom, 4.01 g/cm³", "Neighbours: Cs1 has 6 I at 4.19 Å and 6 Cl at 4.28 Å [CsI₆Cl₆ cuboctahedron]. Cs2 has 3 Cl at 3.80 Å and 6 I at 4.31 Å. Bi has 3 I at 2.95 Å and 3 Cl at 3.04 Å. I has 1 Bi at 2.95 Å and 3 Cs (1 at 4.19 and 2 at 4.31 Å). Cl has 2 Bi at 3.04 Å (180° apart) and 4 Cs (2 at 3.80 and 2 at 4.28 Å).", "The strongest bonds, judged by their lengths, form layers, and the shortest contact between those is I–I at 4.88 Å.", "Formation energy: −1.249 eV per atom, from bcc Cs (space group Im-3m), rhombohedral Bi (space group R-3m), solid I₂ (space group Cmce) and Cl₂ molecules.", "Magnetism: no moments.", "r²SCAN had relaxed the crystal to 43.54 Å³ per atom.", "Band gap (B3LYP): 3.42 eV, indirect, from A to Γ. At their nearest, the two edges' k-points lie 0.29 Å⁻¹ apart. The least direct gap is 3.47 eV, at Γ. Spin–orbit coupling, which is left out, may narrow this gap. In our tests on 266 insulators with bismuth, pooled over methods from PBE and r²SCAN to hybrids and G₀W₀, it took 0.45 eV off the gap in the median, and up to 1.7. On this structure r²SCAN's gap is 2.58 eV, and its least direct gap is 2.63 eV."]}, "run_times": {"this_calculation": ["The learned potential PET-MAD, first guess at the structure, which DFT may not use (14 atoms): 13 s on 4 vCPUs (Intel Xeon).", "r²SCAN single point, 3 runs (14 atoms): from 6 s (9 k-points) to 24 s (18 k-points, spin-polarised) on 4 vCPUs (AMD EPYC), summing to 44 s.", "r²SCAN relaxation (14 atoms, 18 k-points, 7 steps): 41 s on 4 vCPUs (Intel Xeon).", "r²SCAN relaxation (14 atoms, 100 k-points, 2 steps): 11 s on 16 vCPUs (AMD EPYC).", "B3LYP relaxation, 2 runs (14 atoms): 37 s (9 k-points, 2 steps) and 5.3 min (18 k-points, 9 steps) on 16 vCPUs (Intel Xeon).", "r²SCAN single point with band energies (14 atoms, 18 k-points, bands at 35 k-points): 13 s on 16 vCPUs (Intel Xeon).", "r²SCAN single point with band energies (14 atoms, 18 k-points, bands at 8 k-points): 11 s on 4 vCPUs (AMD EPYC).", "B3LYP single point (14 atoms, 18 k-points): 16 s on 32 vCPUs (AMD EPYC).", "Together these used 2.0 vCPU-hours."]}}